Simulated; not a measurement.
{"fragment": "O", "formula": "O", "covered_by": "O*, 10 in the cell, or 5.5 a nm²", "face": "Ir(211)", "about": "Part of a network of reactions for the thermal atomic layer deposition of Ir on itself. The slab was cut from the crystal at rev-vdW-DF2's lattice (a = 3.859 Å), and is 8.5 Å thick, with its lowest 50% of atoms held. It has (111) terraces three atoms wide, between (100) steps. In rev-vdW-DF2's tests of this slab with Cl, CO and an adatom, a finer k-mesh than the energies' moved an energy of adsorption by up to 0.008 eV (0.4%), a wider cell (where the site was the same) by 0.009 eV (0.5%), and more held layers by 0.02 eV (1.2%), where the percentages are of those energies' mean size.", "method": "Plane-wave PAW DFT in our DFT code. rev-vdW-DF2 made the structures and vibrations, from starts that learned potentials proposed, and r²SCAN+rVV10, optB88-vdW and RPBE are single points on those structures. optB88-vdW is close kin to rev-vdW-DF2, so their agreement shows little. RPBE has no dispersion, so it binds large fragments too weakly, to the slab and to each other. A star marks what is adsorbed. Energies are electronic, with no zero-point energy unless they say so. PET-MAD ran with D3 dispersion. The slab is Ir120, with its lowest 60 atoms held, in a cell of 1.82 nm² by 22.5 Å, with a dipole correction. Its k-mesh is 2×2 shifted for structures and 2×2 shifted for energies, which are extrapolated from a Gaussian smearing of 0.2 eV. Each energy had a search for lower electronic states. rev-vdW-DF2's also tested for a magnet, and the other methods have spin only where it found one. In a bond or a structure the slab's atoms are marked (s) and the layer's (l), and z is from the slab's highest atom under the layer alone. Atoms count as bonded within 1.22 times the sum of their covalent radii plus 0.1 Å, and hollows of different stacking aren't told apart. Wavenumbers are with the slab held still, so by the reduced mass the stretch of a bond to one of its atoms is too low, by up to about half where that atom is much the lighter. The layer is held still too, so the stretch of a heavy atom's bond to one of its light atoms can be several times too low. The layer's copies are spectators, and whatever the equation names is added to them. Every structure has that same count, which stay whole on the slab but are arranged anew, and its energy is taken against the layer alone, as its own search arranged it, which needn't be the lowest way. What is added can squeeze the spectators into the rest of a small cell, which can cost more than on a wide face at this coverage. Only a metal atom that is added, bare or in a complex, may bond to spectators, and not if one of its ligands is their like. Any other bond to one counts as another species, and so as another step. Whether such a layer would form, or last at a process's temperature, isn't tested here.", "the_layer_alone_in_rev-vdW-DF2": {"copies_by_their_bonds": {"O to 2 Ir": 9, "O to 3 Ir": 1}}, "known_errors": ["Against 9 binding energies of H, O and small molecules on Ru, Rh and Ir, derived from measurements, the mean absolute error was 0.33 eV (29% of the mean size) in rev-vdW-DF2, 0.49 (43%) in r²SCAN+rVV10, 0.33 (29%) in optB88-vdW and 0.29 (25%) in RPBE. In rev-vdW-DF2, all of them were too strong. RPBE's error is mostly that of NH₃ and two alkanes, which it binds too weakly or not at all. In rev-vdW-DF2, 7 differences between them of over 0.2 eV (0.61 on average) were 25% off, and 100% had the right sign. So rev-vdW-DF2 missed our pass mark (0.2 eV and 25%, with differences under 50% off and 85% right in sign). Trends between faces are barely tested. No measured case had a halogen, a precursor or a large ligand, or was on Mo or a compound.", "That check is of clean faces. Among spectators only two values were checked, water's binding among O on Ru and CO's barrier to burning among O on Rh (with 0.44 of a layer, against the measured 0.5), and the mean absolute error was 0.18 eV (20% of the mean size) in rev-vdW-DF2, 0.33 (37%) in r²SCAN+rVV10, 0.18 (21%) in optB88-vdW and 0.27 (30%) in RPBE. These are too few for a pass.", "A lower arrangement may exist. A fragment that is no step's reactant has seldom had such a start.", "Of 161 random states and tops on covered faces, a search twice as long from another seed found one lower by over 0.1 eV for 29 (18%), by 1.12 eV at most, and only a higher one for 25. It found one for 1 of the 2 that had none.", "In 14 random cases with no spin in the narrower cells, VASP's r²SCAN+rVV10 gave the saddles' heights over their two ends within 0.008 eV of this program's on average (1.0% of their mean size), and 0.04 eV at worst."], "search": "The learned potential PET-MAD relaxed 66 starts, and then 32 changes to the lowest. Some were set aside, as it bonded to a spectator (9 starts). Another learned potential relaxed the lowest again. DFT relaxed 5 of the proposed structures.", "reaction": "H2O(g) → O* + H2(g)", "its_energy_eV": {"covered": {"rev-vdW-DF2": 0.83, "r²SCAN+rVV10": 0.87, "optB88-vdW": 0.79, "RPBE": 1.11, "range": "0.32 eV, 36% of their mean size (0.08 eV without RPBE)", "signs": "agree"}, "clean": {"rev-vdW-DF2": -0.2, "r²SCAN+rVV10": -0.23, "optB88-vdW": -0.26, "RPBE": 0.08}}, "rise_from_the_clean_face_eV": {"rev-vdW-DF2": 1.03, "r²SCAN+rVV10": 1.1, "optB88-vdW": 1.05, "RPBE": 1.03, "range": "0.07 eV, 7% of their mean size (0.07 eV without RPBE)", "signs": "agree"}, "in_rev-vdW-DF2": {"bonded": "O to 2 Ir", "bonded_on_the_clean_face": "O to 2 Ir", "bonds_to_the_slab_Å": {"O1–Ir(s)": [1.93, 1.93]}, "bader_charge_e": -0.68, "work_function_eV": {"the_layer_alone": 6.59, "with_it": 6.73}, "wavenumbers_cm-1": "138 481 593", "to_the_nearest_spectators_Å": ["O1–O(l) 2.73", "O1–O(l) 2.74", "O1–O(l) 3.64"], "structure_Å": "O1 0.00 0.00 1.31; Ir(s) 0.04 -1.39 -0.02; Ir(s) -0.57 1.28 -0.02; O(l) 0.60 -2.66 1.31; O(l) -0.56 2.68 1.32; O(l) 2.85 1.97 0.21"}, "notes": ["Some of the clean face's values are from a cell of another width."], "run_times": ["a search for a fragment's layers with the learned potential PET-MAD (158 atoms): 4,424 s on 16 vCPUs (AMD EPYC).", "anneals by molecular dynamics, and relaxations with a learned potential, and not DFT (130 atoms): 106 s on one shared H100.", "relaxations with a learned potential, and not DFT, 2 runs (130 to 131 atoms): 1 s each on one shared H100.", "rev-vdW-DF2 relaxation of a slab in our DFT code, 10 runs (130 to 131 atoms): 160 to 531 s each on 16 vCPUs (AMD EPYC, Intel Xeon).", "rev-vdW-DF2 single point on a slab in our DFT code, with a search for lower electronic states, 5 runs (130 to 131 atoms): 163 to 1,001 s each on 16 vCPUs (AMD EPYC, Intel Xeon).", "a search for a fragment's poses with the learned potential PET-MAD (121 atoms): 61 s on 16 vCPUs (AMD EPYC).", "a search for a fragment's poses among spectators with the learned potential PET-MAD (131 atoms): 356 s on 16 vCPUs (AMD EPYC).", "r²SCAN+rVV10 single point on a slab in our DFT code, with a search for lower electronic states, 2 runs (130 to 131 atoms): 327 to 535 s each on 16 vCPUs (Intel Xeon).", "optB88-vdW single point on a slab in our DFT code, with a search for lower electronic states, 2 runs (130 to 131 atoms): 266 to 275 s each on 16 vCPUs (Intel Xeon).", "RPBE single point on a slab in our DFT code, with a search for lower electronic states, 2 runs (130 to 131 atoms): 69 to 78 s each on 16 vCPUs (AMD EPYC, Intel Xeon).", "rev-vdW-DF2 force constants of an adsorbate by finite differences in our DFT code (131 atoms): 255 s on 16 vCPUs (AMD EPYC)."]}